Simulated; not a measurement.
{"material": "amorphous Sc₀.₆Ge₀.₄O₁.₇ on 4H-SiC", "family": "amorphous insulators on GaN and silicon carbide", "design": {"channel": "4H-SiC", "host": "Sc", "guest": "Ge", "share": 0.4, "nitrogen": 0}, "what": "one cell of amorphous Sc₀.₆Ge₀.₄O₁.₇", "formula": "Sc24Ge16O68", "method": "Quenched from the melt with the learned potential PET-MAD, which also gave the vibrations, and relaxed with its cell in r²SCAN (our DFT code). The gap with vibrations is from one snapshot, so its difference from the gap at rest is noisy. A gap is at Γ. It passes over one filled level for every 20 anions, and up to as many empty ones that are spread over fewer than ten atoms. The optical permittivity is from r²SCAN in VASP.", "check_against_measurements": {"summary": "Barriers for holes were compared with 18 photoemission values from three groups, mostly of simple oxides on GaN. A change of insulator within one group's values was 0.63 eV off, against 1.03 eV for predicting no change, but among the metal oxides alone it was hardly better than predicting no change. Barriers for electrons failed the same check (1.6 eV off, no better than no change), and oxynitrides, the interface's own dipole and the other properties are unchecked.", "properties": {"barrier for holes": {"bar": "missed, with an error in a change of 0.63 eV, where 0.5 was allowed and predicting no change gives 1.03", "least_change_taken_as_resolved": "0.65 eV"}}, "failed": {"barrier for electrons": "an error in a change of 1.63 eV, against a bar of 0.50 and 1.60 for predicting no change"}}, "known_limit": "Against 12 measured cases on GaN and SiC, ten of this method's conduction edges were within about 0.8 eV, as often high as low. MgO's was about 3 eV too low, and that of an oxide of Al and Ti 1.5 eV too high. So a change in the barrier for electrons between insulators was no better than predicting none.", "caveats": ["By our own rule, a cell is partly crystallised if its cations' strongest Bragg peak is over half a perfect crystal's. Glassy ones have 0.15 to 0.4 of it, and some lie between.", "The hybrid's gaps of these glasses can miss those of real films by about 2 eV either way. Silica's is 9.9 eV against a measured 8.9 (Afanas'ev and Stesmans, 2000), and MgO's barriers on GaN are 2.3 eV for holes and 0.1 for electrons, against a measured 1.2 and 2.8 (Supardan and colleagues, 2019)."], "quench_ps": 13.8, "partly_crystallised": false, "density_g_cm3": 3.687, "optical_permittivity_zz": 3.392, "gap_ev": {"r2scan": 3.96, "hse06": 5.048, "dielectric_dependent_pbe0": 6.228, "dielectric_dependent_pbe0_with_vibrations": 6.048}, "cations": {"Ge": {"anions_around": 4.188, "median_bond_angstrom": 1.767}, "Sc": {"anions_around": 5.542, "median_bond_angstrom": 2.096}}, "largest_force_left_ev_angstrom": 0.067, "structure_from_learned_potential": {"lattice_angstrom": [[11.434, 0.0, 0.0], [0.0, 11.434, 0.0], [0.0, 0.0, 11.434]], "sites_fractional": [["O", 0.1455, 0.1126, 0.4334], ["O", 0.5398, 0.7343, 0.5096], ["Ge", 0.489, 0.8018, 0.8115], ["O", 0.3398, 0.1094, 0.6684], ["O", 0.086, 0.2158, 0.7705], ["O", 0.7555, 0.681, 0.298], ["O", 0.5931, 0.1683, 0.7884], ["O", 0.5762, 0.2754, 0.5421], ["O", 0.6111, 0.8228, 0.7208], ["Sc", 0.5476, 0.5565, 0.5077], ["O", 0.14, 0.5604, 0.1987], ["Sc", 0.9794, 0.5821, 0.7796], ["O", 0.9173, 0.1057, 0.3287], ["Sc", 0.5589, 0.123, 0.137], ["O", 0.461, 0.2587, 0.063], ["Sc", 0.7555, 0.9938, 0.2935], ["O", 0.9347, 0.9054, 0.7653], ["Sc", 0.5303, 0.2966, 0.9115], ["Sc", 0.2635, 0.4841, 0.5677], ["O", 0.3656, 0.8588, 0.7402], ["O", 0.2359, 0.3204, 0.618], ["O", 0.5874, 0.5114, 0.6572], ["Sc", 0.1315, 0.7226, 0.4806], ["Sc", 0.1509, 0.6764, 0.0703], ["Sc", 0.7743, 0.8176, 0.7885], ["Ge", 0.3547, 0.5537, 0.8643], ["O", 0.5651, 0.5781, 0.2894], ["O", 0.9602, 0.7199, 0.1403], ["Sc", 0.164, 0.1568, 0.6006], ["O", 0.6278, 0.1157, 0.294], ["Sc", 0.2249, 0.1763, 0.2847], ["Sc", 0.3045, 0.8758, 0.2412], ["Sc", 0.3087, 0.3472, 0.0722], ["Ge", 0.8798, 0.67, 0.0163], ["Ge", 0.7169, 0.1187, 0.8741], ["O", 0.1703, 0.8136, 0.3395], ["O", 0.2663, 0.532, 0.7408], ["O", 0.788, 0.7888, 0.9725], ["O", 0.7547, 0.3797, 0.1962], ["Ge", 0.7096, 0.3409, 0.5243], ["O", 0.3048, 0.6863, 0.5219], ["O", 0.3775, 0.3976, 0.8895], ["Sc", 0.0114, 0.0629, 0.8193], ["Ge", 0.2959, 0.9951, 0.7637], ["O", 0.4358, 0.751, 0.2959], ["O", 0.9643, 0.1633, 0.5942], ["O", 0.7192, 0.9682, 0.8877], ["Ge", 0.6551, 0.453, 0.2815], ["Ge", 0.894, 0.7377, 0.2797], ["O", 0.5462, 0.3439, 0.2827], ["Ge", 0.6022, 0.7342, 0.2694], ["O", 0.6765, 0.201, 0.9982], ["O", 0.3859, 0.1922, 0.4011], ["Ge", 0.9599, 0.8329, 0.6307], ["O", 0.5221, 0.8694, 0.945], ["O", 0.1479, 0.3454, 0.9738], ["O", 0.3026, 0.3504, 0.2548], ["O", 0.4709, 0.6501, 0.8374], ["Sc", 0.9053, 0.2834, 0.2555], ["Sc", 0.4864, 0.0424, 0.3753], ["O", 0.1487, 0.9977, 0.7185], ["O", 0.0632, 0.0875, 0.9883], ["O", 0.6403, 0.4224, 0.9102], ["O", 0.1471, 0.5363, 0.4532], ["O", 0.8534, 0.1602, 0.8187], ["O", 0.8098, 0.8076, 0.605], ["Sc", 0.5082, 0.1477, 0.6334], ["Ge", 0.0751, 0.234, 0.0584], ["O", 0.0521, 0.4391, 0.7175], ["O", 0.5495, 0.0116, 0.5454], ["O", 0.9616, 0.4212, 0.3335], ["O", 0.8709, 0.4251, 0.8519], ["O", 0.363, 0.9209, 0.4263], ["Sc", 0.1886, 0.3596, 0.7916], ["O", 0.8142, 0.6445, 0.7858], ["Ge", 0.0636, 0.528, 0.324], ["Ge", 0.4035, 0.7765, 0.4494], ["O", 0.692, 0.4677, 0.4358], ["Ge", 0.415, 0.3383, 0.3588], ["O", 0.015, 0.6556, 0.9379], ["Ge", 0.8741, 0.1286, 0.4776], ["O", 0.2301, 0.8339, 0.0833], ["O", 0.7868, 0.375, 0.6492], ["O", 0.7769, 0.0122, 0.4845], ["O", 0.2406, 0.1873, 0.0938], ["Sc", 0.2212, 0.016, 0.0457], ["O", 0.9053, 0.8874, 0.296], ["O", 0.4066, 0.4504, 0.4649], ["Sc", 0.7147, 0.4977, 0.7721], ["O", 0.3178, 0.0366, 0.9061], ["O", 0.0352, 0.6991, 0.6495], ["O", 0.608, 0.7543, 0.1198], ["O", 0.0401, 0.8861, 0.5145], ["Sc", 0.6588, 0.8763, 0.539], ["O", 0.0759, 0.2475, 0.2159], ["O", 0.1825, 0.0128, 0.227], ["Ge", 0.6565, 0.8678, 0.0252], ["O", 0.986, 0.6601, 0.3748], ["O", 0.6327, 0.8723, 0.3505], ["Sc", 0.7911, 0.3831, 0.0085], ["O", 0.6846, 0.9836, 0.1207], ["O", 0.9221, 0.2762, 0.0677], ["O", 0.4245, 0.0207, 0.2044], ["Sc", 0.9303, 0.3082, 0.7329], ["O", 0.8031, 0.2606, 0.4326], ["O", 0.8035, 0.5499, 0.0523], ["Sc", 0.0676, 0.9674, 0.3535], ["O", 0.276, 0.5831, 0.9902]]}, "structure_after_r2scan": {"lattice_angstrom": [[11.424, -0.099, 0.008], [-0.099, 11.395, 0.049], [0.008, 0.049, 11.519]], "sites_fractional": [["O", 0.1451, 0.1134, 0.433], ["O", 0.5377, 0.7332, 0.513], ["Ge", 0.488, 0.8051, 0.812], ["O", 0.3405, 0.1102, 0.671], ["O", 0.0859, 0.2144, 0.7695], ["O", 0.7559, 0.6808, 0.2832], ["O", 0.5937, 0.1655, 0.7895], ["O", 0.5778, 0.2771, 0.5449], ["O", 0.6095, 0.8284, 0.721], ["Sc", 0.5499, 0.5557, 0.5044], ["O", 0.1377, 0.5613, 0.1976], ["Sc", 0.9799, 0.5808, 0.782], ["O", 0.9174, 0.1075, 0.3294], ["Sc", 0.5601, 0.1218, 0.1388], ["O", 0.463, 0.2573, 0.0642], ["Sc", 0.7562, 0.9931, 0.2939], ["O", 0.9338, 0.9041, 0.7646], ["Sc", 0.5305, 0.2942, 0.9124], ["Sc", 0.2611, 0.4844, 0.5665], ["O", 0.3627, 0.8599, 0.7441], ["O", 0.2346, 0.3197, 0.617], ["O", 0.5939, 0.5098, 0.6518], ["Sc", 0.1284, 0.7216, 0.4815], ["Sc", 0.1512, 0.6768, 0.0687], ["Sc", 0.7722, 0.8176, 0.7899], ["Ge", 0.3565, 0.5541, 0.8634], ["O", 0.566, 0.5774, 0.2936], ["O", 0.9627, 0.7267, 0.1365], ["Sc", 0.1633, 0.156, 0.6001], ["O", 0.6297, 0.115, 0.2945], ["Sc", 0.2231, 0.1779, 0.2841], ["Sc", 0.3047, 0.8761, 0.2441], ["Sc", 0.3112, 0.3445, 0.0718], ["Ge", 0.8815, 0.6725, 0.0155], ["Ge", 0.7169, 0.118, 0.8748], ["O", 0.169, 0.8148, 0.3431], ["O", 0.2733, 0.5278, 0.7384], ["O", 0.783, 0.7846, 0.9732], ["O", 0.7534, 0.3791, 0.1949], ["Ge", 0.7124, 0.3427, 0.5243], ["O", 0.301, 0.6857, 0.5233], ["O", 0.3803, 0.3989, 0.8932], ["Sc", 0.0097, 0.062, 0.8205], ["Ge", 0.2933, 0.9959, 0.7661], ["O", 0.4348, 0.7491, 0.2989], ["O", 0.9651, 0.1648, 0.5924], ["O", 0.723, 0.9674, 0.892], ["Ge", 0.6577, 0.4538, 0.2817], ["Ge", 0.8956, 0.7388, 0.2749], ["O", 0.5469, 0.3445, 0.2856], ["Ge", 0.601, 0.7338, 0.2679], ["O", 0.6761, 0.199, 0.9976], ["O", 0.384, 0.1937, 0.4007], ["Ge", 0.9575, 0.8314, 0.6311], ["O", 0.5217, 0.8724, 0.944], ["O", 0.1496, 0.3427, 0.9722], ["O", 0.3037, 0.3523, 0.2529], ["O", 0.4738, 0.6517, 0.8362], ["Sc", 0.904, 0.2825, 0.253], ["Sc", 0.4858, 0.047, 0.3778], ["O", 0.147, 0.9972, 0.7197], ["O", 0.0602, 0.0875, 0.9888], ["O", 0.643, 0.4206, 0.9084], ["O", 0.1443, 0.5358, 0.4514], ["O", 0.8535, 0.1603, 0.818], ["O", 0.807, 0.8064, 0.607], ["Sc", 0.5095, 0.1473, 0.635], ["Ge", 0.0725, 0.2337, 0.0571], ["O", 0.0566, 0.4402, 0.7197], ["O", 0.5511, 0.0144, 0.5445], ["O", 0.9608, 0.4187, 0.3327], ["O", 0.8726, 0.4255, 0.8494], ["O", 0.3656, 0.9197, 0.4275], ["Sc", 0.1913, 0.3579, 0.7914], ["O", 0.8152, 0.6453, 0.7886], ["Ge", 0.0618, 0.5286, 0.3229], ["Ge", 0.4031, 0.7744, 0.4508], ["O", 0.6966, 0.4686, 0.4343], ["Ge", 0.4141, 0.3406, 0.3583], ["O", 0.0155, 0.6607, 0.9361], ["Ge", 0.8743, 0.1294, 0.4771], ["O", 0.2299, 0.8348, 0.0875], ["O", 0.7913, 0.3771, 0.6472], ["O", 0.7782, 0.0102, 0.4842], ["O", 0.2414, 0.1857, 0.0955], ["Sc", 0.2168, 0.0157, 0.0485], ["O", 0.9062, 0.8882, 0.2957], ["O", 0.4048, 0.4509, 0.4647], ["Sc", 0.7167, 0.4967, 0.7699], ["O", 0.312, 0.0374, 0.9074], ["O", 0.0322, 0.6979, 0.6491], ["O", 0.5972, 0.7556, 0.1193], ["O", 0.0383, 0.8858, 0.5155], ["Sc", 0.6576, 0.8767, 0.5401], ["O", 0.0744, 0.2468, 0.2127], ["O", 0.183, 0.0125, 0.2291], ["Ge", 0.6553, 0.8674, 0.0259], ["O", 0.9833, 0.6592, 0.3714], ["O", 0.6365, 0.8675, 0.3525], ["Sc", 0.7923, 0.3832, 0.0068], ["O", 0.6846, 0.9814, 0.1233], ["O", 0.9204, 0.2751, 0.0663], ["O", 0.4256, 0.0209, 0.2081], ["Sc", 0.9328, 0.3086, 0.7309], ["O", 0.8017, 0.2597, 0.4336], ["O", 0.8114, 0.5476, 0.0532], ["Sc", 0.0669, 0.967, 0.3554], ["O", 0.2727, 0.5871, 0.9831]]}, "run_times": ["r²SCAN and HSE06 on the channel's crystal in our DFT code (8 atoms): 8 s on 16 vCPUs (Intel Xeon).", "melt, quench and vibrations of the glass with PET-MAD, 6 runs (108 atoms): 960 to 2,098 s each on 4 vCPUs (AMD EPYC, Intel Xeon).", "r²SCAN relaxation of the glass in our DFT code, 6 runs (108 atoms): 182 to 1,294 s each on 16 vCPUs (Intel Xeon).", "levels of the glass in our DFT code, once with HSE06 and twice with dielectric-dependent PBE0, 6 runs (108 atoms): 480 to 925 s each on 16 vCPUs (Intel Xeon).", "melt and quench of the insulator on the channel with PET-MAD, 10 runs (288 atoms): 1,098 to 3,209 s each on 16 vCPUs (AMD EPYC).", "r²SCAN relaxation of the stack in our DFT code, 10 runs (384 atoms): 217 to 687 s each on 16 vCPUs (Intel Xeon)."]}